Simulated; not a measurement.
{"formula": "NiFe3Sn2(PO4)6", "space_group": "R3", "property": "magnetic ground state among collinear orders", "method": {"name": "r²SCAN+U (U = 2.4 eV on Ni and 2.5 eV on Fe)", "program": "dft", "known_error": "On oxides and halides with a U in our tests, it told rightly whether a magnet has a net moment or is an antiferromagnet in 158 of 184, missed measured ordered moments by 0.3 μB on average, and gave an order to 10 of 11 that really have none. Its competing phases and elements may have used any of our builds. Put on one zero, their energies agreed within 0.13 meV per atom in nine of ten, but about one magnetic run in fifty ended in another state."}, "notes": ["The moments are spins alone, and a site's is that within a sphere whose radius is about 0.4 of its atom's shortest bond.", "A label such as Fe1 counts that element's sites, in the structure's order.", "The values with spin–orbit coupling rest on a further run, with no atom moved and the spins started along c. All the others leave it out.", "In our tests on oxides, the gap in r²SCAN with a U missed measured ones by 0.5 eV on average, and was about as often too wide as too narrow."], "caution": "Some of these results are doubtful; see the notes after them.", "values": {"magnetic_order": "ferrimagnetic", "kind_of_order_is_decided_in_this_method": true, "net_moment_μB_per_formula_unit": 2.0, "magnetisation_T": 0.053, "site_moments_μB": {"Ni": -1.72, "Fe1": -3.94, "Fe2": 3.93, "Fe3": 3.45, "O1": -0.1, "O2": 0.03, "O3": -0.04, "O6": 0.09, "O7": 0.04}, "with_spin_orbit": {"sizes_of_spin_moments_μB": {"Ni": 1.72, "Fe": {"from": 3.45, "to": 3.94}}, "net_spin_moment_μB_per_formula_unit": 2.0}, "without_it_on_the_same_k_points": {"sizes_of_spin_moments_μB": {"Ni": 1.72, "Fe": {"from": 3.45, "to": 3.94}}, "net_spin_moment_μB_per_formula_unit": 2.0}, "list_of_orders": [{"order": "the ground state's order (spins opposed in none of the Fe2–Fe3 pairs at 3.92 Å, none of the Fe1–Ni pairs at 4.08 Å, all of the Fe1–Fe2 pairs at 5.04 Å and all of the Fe3–Ni pairs at 5.05 Å)", "energy_meV_per_magnetic_atom": -9.1}, {"order": "spins opposed in none of the Fe2–Fe3 pairs at 3.92 Å, none of the Fe1–Ni pairs at 4.08 Å, 2/3 of the Fe1–Fe2 pairs at 5.04 Å and 2/3 of the Fe3–Ni pairs at 5.05 Å", "energy_meV_per_magnetic_atom": -6.0}, {"order": "spins opposed in none of the Fe2–Fe3 pairs at 3.92 Å, none of the Fe1–Ni pairs at 4.08 Å, all of the Fe1–Fe2 pairs at 5.04 Å and none of the Fe3–Ni pairs at 5.05 Å", "energy_meV_per_magnetic_atom": -5.2}, {"order": "Fe opposed to Ni (spins opposed in none of the Fe2–Fe3 pairs at 3.92 Å, all of the Fe1–Ni pairs at 4.08 Å, none of the Fe1–Fe2 pairs at 5.04 Å and all of the Fe3–Ni pairs at 5.05 Å)", "energy_meV_per_magnetic_atom": -4.1}, {"order": "spins opposed in all of the Fe2–Fe3 pairs at 3.92 Å, all of the Fe1–Ni pairs at 4.08 Å, none of the Fe1–Fe2 pairs at 5.04 Å and none of the Fe3–Ni pairs at 5.05 Å", "energy_meV_per_magnetic_atom": -2.3}, {"order": "parallel spins", "energy_meV_per_magnetic_atom": 0}]}, "structure": {"cell": {"a": 8.666, "c": 20.202}, "sites": [["Ni", "3a", 0, 0, -0.0004], ["Fe", "3a", 0, 0, 0.2016], ["Fe", "3a", 0, 0, 0.5067], ["Fe", "3a", 0, 0, 0.7009], ["Sn", "3a", 0, 0, 0.3541], ["Sn", "3a", 0, 0, 0.8517], ["P", "9b", 0.0002, 0.3029, 0.605], ["P", "9b", 0.0346, 0.6643, 0.7687], ["O", "9b", 0.0189, 0.8111, 0.1636], ["O", "9b", 0.0075, 0.2204, 0.6688], ["O", "9b", 0.0005, 0.1688, 0.2793], ["O", "9b", 0.0087, 0.828, 0.7824], ["O", "9b", 0.1262, 0.669, 0.7059], ["O", "9b", 0.1413, 0.4594, 0.2115], ["O", "9b", 0.1662, 0.6706, 0.0948], ["O", "9b", 0.1628, 0.4921, 0.5904]], "relaxed_in": "r²SCAN+U (U = 2.4 eV on Ni and 2.5 eV on Fe)", "starting_structure": "a calculated one from the Materials Project"}, "ground_state": {"method": "r²SCAN+U", "program": "dft", "energy_above_hull_meV_per_atom": 86}, "notes_on_the_results": {"notes": ["By their coarse meshes of k-points, the list's energies can be several meV off.", "Spins are parallel out to 4.08 Å, and opposed in all of the Fe1–Fe2 pairs at 5.04 Å and in all of the Fe3–Ni pairs at 5.05 Å.", "This is the lowest state found from 33 collinear starts. The list's distances and energies, per Ni or Fe atom, are from rougher runs with fewer k-points, on the structure relaxed from parallel spins. With the full k-points, and relaxed only where that promised a gain, this state lies 9.1 meV per Ni or Fe atom below parallel spins. Relaxing this order promised next to no gain, so its structure is the one to which the parallel start relaxed. The list leaves out further states, from −4.8 up.", "The electrons with a U may settle in several states, and this is the lowest that a search found in this cell."]}}